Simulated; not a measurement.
{"formula": "LaYTe3", "space_group": "Cmcm", "property": "point defect", "of": {"defect": "Mn on Y's site"}, "method": {"name": "r²SCAN+rVV10 supercell at one k-point, searched from several starting structures in PBEsol, corrected for its size, and set against HSE06's band edges", "program": "VASP 6.6.1, with our DFT code for the band edges and the permittivity, and pydefect 0.10.1 for the correction", "known_error": "Twenty-nine levels of Ti to Cu, nearly all in tetrahedral semiconductors, were 0.2 eV from measured ones on average, but both in gaps of over 3.5 eV were 0.8 too high; formation energies were 0.5 eV off for Schottky and Frenkel pairs, nearly all in halides, and a like calculation of neutral oxygen vacancies was 0.8 eV off."}, "notes": ["Charges from +4 to −2 were calculated, in a supercell of 50 atoms whose images lie 10.9 Å apart. There, at one mean-value k-point, away from Γ, VASP relaxed 41 defect structures with PBEsol, and then, with r²SCAN+rVV10, the best at each charge that the defect held. A relaxation stops, often at its first step in the second functional, once it is predicted to gain under 4 meV more in the first or 8 meV in the second, and that gain is counted. One that runs out of steps may have up to 50 meV left. The size correction (after Kumagai and Oba) uses a static permittivity of 17 to 20 by axis.", "Only the nearest neighbours are listed, so longer bonds may be left out.", "The remaining notes are on the crystal's structure and ground state.", "With spin–orbit coupling a gap in r²SCAN+rVV10 is usually too narrow, so it needn't be nearer the real one than the gap without."], "caution": "Some of these results are doubtful; see the notes after them.", "structure": {"cell": {"a": 4.362, "b": 14.216, "c": 10.85}, "sites": [["La", "4c", 0, 0.25, 0.25], ["Y", "4a", 0, 0, 0], ["Te", "4c", 0, 0.9134, 0.25], ["Te", "8f", 0, 0.3549, 0.562]], "relaxed_in": "r²SCAN+rVV10", "starting_structure": "a calculated one from the Alexandria database"}, "values": {"stable_charges": null, "transition_levels": null, "formation_energy_with_fermi_level_at_valence_band_top_eV": null, "formation_energy_with_fermi_level_in_mid_gap_eV": null}, "ground_state": {"method": "r²SCAN+rVV10", "program": "our DFT code", "energy_above_hull_meV_per_atom": 5, "magnetic_order": "none"}, "notes_on_the_results": {"notes": ["The band edges are HSE06's, by our DFT code, 0.6 eV apart. Aligned by the mean electrostatic potential, HSE06's valence-band top lies 0.19 eV below r²SCAN+rVV10's, and its conduction-band bottom 0.07 eV above r²SCAN+rVV10's, whose gap is 0.31 eV with the supercell's settings. These values leave out spin–orbit coupling, which narrows the ground state's gap by 0.17 eV. Unless it is said below, a deep level stays put while those edges move, so its depth changes by that edge's shift.", "The defect's levels aren't settled, since at a charge of 0 and −2 a run didn't finish or didn't settle.", "The study goes on without counting those runs of the defect, so none of the numbers below is settled. As the Fermi level rises through the gap, the defect's charge goes from 0 to −1. (0/−1) isn't settled: at a charge of 0, a state that holds its hole may be missing. It isn't known whether the defect can turn positive.", "At a charge of −1, with five unpaired electrons and 96% of the atoms' spin on one Mn, it has 6 Te at 2.81 to 3.03 Å, where Y had 6 Te at 2.98 to 3.08 Å.", "Formation energy, not settled: 0.35 eV with the Fermi level in mid-gap (0.62 eV or less at the valence-band top and 0.07 eV at the conduction-band bottom), under the conditions of growth that favour the defect most, with chemical potentials, counted from the elements at 0 K, of −0.70 eV for Mn and −3.56 eV for Y, in equilibrium with solid Y₂Te₃ from the Materials Project, solid La₃YTe₆ (structure by analogy), solid La₆Te₁₁ from our own calculations and solid MnTe from our own calculations. These energies put the crystal 5 meV per atom above its competing phases of other formulas, which is within the functional's error, so it is taken as level with them, which narrows the chemical potentials' range or fixes them.", "At a charge of +2, 0 and −2 at least one starting structure didn't settle, or rearranged the whole cell, and is left out. Where Mn has a partly filled d or f shell, its levels are less sure, since r²SCAN misplaces such a shell. Much of the conduction-band bottom lies on La, whose 4f levels r²SCAN+rVV10 misplaces, so the defect's levels are less sure than usual.", "These further numbers aren't settled. By r²SCAN+rVV10's own states, at +4, +3, +2, +1, 0, −1 and −2, (0/−1) lies 3.10 eV inside the valence band. A level so far inside a band says little of the defect, since one of its two states is then far from the lowest at its charge.", "The remaining notes are on the crystal's structure and ground state.", "In r²SCAN+rVV10, a gap as narrow as this crystal's is often half the real one, or less."]}, "run_times": {"this_property": ["Our DFT code, r²SCAN single point, 2 runs (10 atoms): 12 s (48 k-points) and 18 s (108 k-points) on 4 vCPUs (AMD EPYC).", "Our DFT code, r²SCAN single point with band energies (10 atoms, 80 k-points, bands at 102 k-points): 14 s on 16 vCPUs (AMD EPYC).", "Our DFT code, r²SCAN single point with band energies (10 atoms, 80 k-points, bands at 19 k-points): 16 s on 4 vCPUs (AMD EPYC).", "Our DFT code, HSE06 single point with band energies (10 atoms, 48 k-points, bands at 1 k-point): 4.0 min on 16 vCPUs (AMD EPYC).", "Our DFT code, r²SCAN single point with band energies (10 atoms, 81 k-points, bands at 4 k-points): 12 s on 4 vCPUs (AMD EPYC).", "Our DFT code, r²SCAN DFPT Γ-point phonons, permittivity and Born charges with their ground state (10 atoms, 108 k-points, further k-points of its own for the field's response): 1.9 min on 16 vCPUs (AMD EPYC).", "pydefect, finite-size charge corrections, 43 runs: 1 to 3 s each on 4 vCPUs, summing to 98 s.", "Its runs, timed or not, include those on the perfect crystal, and any on an element, but not those behind its hull of competing phases."]}}